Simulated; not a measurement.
{"formula": "Y3Zn3Ge", "space_group": "Imm2", "property": "relaxed structure and formation energy", "method": {"name": "r²SCAN", "program": "dft", "known_error": "On alloys and other crystals with few anions or none in our tests, it missed measured formation enthalpies by 0.05 eV per atom and volumes by 1.5% on average. Its competing phases and elements may have used any of our builds. Put on one zero, their energies agreed within 0.13 meV per atom in nine of ten, but about one magnetic run in fifty ended in another state."}, "notes": ["A learned potential took the relaxation's first steps, and DFT finished it. No distortion of lower symmetry was looked for, except any that an order of spins or orbitals brings, so the crystal may be unstable against one.", "The hull is built from a list of measured and predicted phases of these elements, in the same method. Most of those were relaxed by a learned potential and then loosely by DFT, which in a few left the potential's cell as it was.", "In our tests the cohesive energies of 22 transition metals missed by 0.4 eV per atom on average, and a compound carries its elements' errors in proportion.", "The states at the Fermi level are averaged over about 0.1 eV.", "A label such as Y1 counts that element's sites, in the structure's order.", "The formation energy is relative to hcp Y (ferromagnetic in r²SCAN, unlike the real metal; the moments lower that metal by about 40 meV per Y atom), hcp Zn and diamond Ge.", "Our list of phases has no other structure of this formula, so none was compared.", "r²SCAN can give a metal moments that are too large, or that the real one lacks, and can choose the wrong order."], "caution": "Some of these results are doubtful; see the notes after them.", "values": {"formation_energy_eV_per_atom": -0.538, "energy_above_hull_meV_per_atom": 98, "cohesive_energy_eV_per_atom": 3.49, "band_gap_eV": 0.0, "states_at_fermi_level_per_eV_per_atom": 0.63, "unenhanced_sommerfeld_coefficient_mJ_per_K2_per_mol_of_atoms": 1.48, "density_g_per_cm3": 5.7, "volume_Å3_per_atom": 22.28, "magnetic_order": "antiferromagnetic", "kind_of_order_is_decided_in_this_method": false, "net_moment_μB_per_formula_unit": 0.0, "dimensions_of_bonding": 3, "is_polar": true, "nearest_neighbours_Å": {"Zn–Ge": 2.45, "Zn–Zn": 2.49, "Y–Zn": 3.0, "Y–Ge": 3.04}, "neighbours": {"Y1": "5 Zn (4 at 3.00 and 1 at 3.27 Å), 2 Ge at 3.04 Å and 4 Y at 3.72 Å", "Y2": "7 Zn (4 at 3.02, 2 at 3.07 and 1 at 3.17 Å) and 4 Y at 3.72 Å", "Y3": "4 Ge at 3.09 Å and 8 Zn (4 at 3.18, 2 at 3.26 and 2 at 3.40 Å)", "Zn1": "2 Ge at 2.53 Å (110° apart) and 7 Y (4 at 3.00, 1 at 3.17 and 2 at 3.26 Å)", "Zn2": "2 Zn at 2.49 Å (112° apart) and 7 Y (4 at 3.02, 1 at 3.27 and 2 at 3.40 Å)", "Zn3": "1 Ge at 2.45 Å, 2 Zn at 2.49 Å and 6 Y (2 at 3.07 and 4 at 3.18 Å)", "Ge": "3 Zn (1 at 2.45 and 2 at 2.53 Å) and 6 Y (2 at 3.04 and 4 at 3.09 Å)"}, "lowest_mixture_of_other_formulas": [{"formula": "YZn2", "space_group": "Imma", "share_of_atoms": 0.643, "formation_energy_eV_per_atom": -0.453, "structure_is_by_analogy": true}, {"formula": "Y5Ge3", "space_group": "P6_3/mcm", "share_of_atoms": 0.191, "formation_energy_eV_per_atom": -0.927, "structure_is_from": "the Materials Project"}, {"formula": "Y4Ge3", "space_group": "I-43d", "share_of_atoms": 0.167, "formation_energy_eV_per_atom": -1.013, "structure_is_by_analogy": true}], "energy_above_that_mixture_meV_per_atom": 98}, "structure": {"cell": {"a": 4.025, "b": 4.125, "c": 18.788}, "sites": [["Y", "2a", 0, 0, 0], ["Y", "2a", 0, 0, 0.375], ["Y", "2b", 0, 0.5, 0.1799], ["Zn", "2a", 0, 0, 0.5437], ["Zn", "2a", 0, 0, 0.8261], ["Zn", "2b", 0, 0.5, 0.7516], ["Ge", "2b", 0, 0.5, 0.6213]], "relaxed_in": "r²SCAN", "before_relaxation": {"source": "a calculated one from the Alexandria database", "space_group": "Imm2", "cell": {"a": 4.007, "b": 4.201, "c": 18.796}, "sites": [["Y", "2a", 0, 0, 0], ["Y", "2a", 0, 0, 0.3748], ["Y", "2b", 0, 0.5, 0.1793], ["Zn", "2a", 0, 0, 0.5416], ["Zn", "2a", 0, 0, 0.8277], ["Zn", "2b", 0, 0.5, 0.7522], ["Ge", "2b", 0, 0.5, 0.6205]]}}, "notes_on_the_results": {"notes": ["The magnetic order is undecided, since the lowest states are too close to rank with confidence."]}, "run_times": {"relaxation_and_ground_state": ["The learned potential PET-MAD, first guess at the structure, which DFT may not use (7 atoms): 12 s on 4 vCPUs (AMD EPYC).", "r²SCAN single point, 8 runs (7 atoms): from 22 s (64 k-points, spin-polarised) to 77 s (320 k-points, spin-polarised, light settings) on 4 vCPUs (Intel Xeon), summing to 6.2 min.", "r²SCAN single point, 11 runs (spin-polarised): from 17 s (7 atoms, 576 k-points) to 8.1 min (28 atoms, 100 k-points, light settings) on 16 vCPUs, summing to 17 min.", "r²SCAN relaxation, 3 runs (spin-polarised, 5 steps): from 28 s (7 atoms, 576 k-points) to 39 s (14 atoms, 288 k-points) on 16 vCPUs, summing to 1.7 min.", "r²SCAN single point with band energies (14 atoms, 288 k-points, bands at 156 k-points, spin-polarised): 2.1 min on 16 vCPUs (Intel Xeon).", "Together these used 5.9 vCPU-hours."]}}